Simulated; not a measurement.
{"formula": "Yb2O2S", "space_group": "P-3m1", "property": "phonon spectrum", "method": {"name": "harmonic phonons by finite displacements in r²SCAN", "program": "The DFT code for the forces and phonopy 4.13 for the interpolation, with our own scripts for the force constants and sums", "known_error": "In our tests on crystals that r²SCAN makes magnetic metals, the highest optical frequency at Γ, without any longitudinal shift, was typically 4% from the measured one and at worst 19% (12 crystals), but it gave a stable ferromagnet (hcp Co) a large imaginary mode in two programs."}, "notes": ["The force constants are from frozen waves at 4 distinct wavevectors, on a superlattice that is at least 7 Å across.", "The electrons are smeared by 0.15 eV, which weakens any anomaly that comes from the Fermi surface.", "On a superlattice under 10 Å across the displacements may be off by 5% or more, since it has few of the long waves on which they rest.", "The sums over the modes are given whether or not the crystal survives to each temperature, and leave out anharmonicity, thermal expansion, the electrons' part and the spins' part.", "The k-points can move a metal's low modes far: in our tests a denser mesh raised one by half in one metal, and made a large imaginary one real in another.", "The spectrum is that of this magnetic state, and weak moments that the real metal lacks could hide an instability.", "An instability that the Fermi surface causes between the calculated wavevectors could be missed, as could a weak one to a uniform strain.", "The Debye temperature is that of a Debye spectrum with the same mean frequency, and can lie far from the usual one, which rests on the sound waves.", "The dispersion's lines are in the reciprocal axes of the conventional cell, and run from Γ up to the wave that doubles the primitive cell. A point with * is interpolated, which is least sure for the lowest branches, and can make a real mode imaginary. On a superlattice under 10 Å across, a low mode with * can be off by half or more, as one was in our test of HfVGe.", "The values leave out spin–orbit coupling.", "The remaining notes are on the crystal's structure and ground state.", "r²SCAN binds trivalent Yb too weakly, by about 0.6 eV for each Yb atom beyond its usual error, and divalent YbCl₂ by 0.4, in our tests against measurement. It also puts Yb's filled 4f levels too high, which narrows the gap of a compound of divalent Yb or closes it.", "The ground state's two gaps alone don't show whether spin–orbit coupling has inverted the bands.", "Beside the open 4f shell of trivalent Ce, Eu or Yb, the gap in r²SCAN usually opens at the 4f levels, and was 4 to 8 times too narrow in our tests on five oxides.", "r²SCAN can choose the wrong magnetic order, or give one to a crystal that really has none."], "caution": "Some of these results are doubtful; see the notes after them.", "structure": {"cell": {"a": 3.726, "c": 6.475}, "sites": [["Yb", "2d", "1/3", "2/3", 0.2822], ["O", "2d", "1/3", "2/3", 0.6296], ["S", "1a", 0, 0, 0]], "relaxed_in": "r²SCAN", "starting_structure": "a calculated one from the Materials Project"}, "values": {"has_imaginary_modes": false, "highest_frequency_cm-1": 517, "optical_frequencies_at_gamma_cm-1": [102, 102, 173, 204, 204, 239, 380, 380, 420, 443, 443, 471], "frequencies_at_zone_boundary_cm-1": {"A": [59, 59, 87, 87, 92, 143, 203, 203, 286, 379, 379, 429, 442, 442, 471], "L": [89, 95, 119, 122, 173, 193, 222, 243, 260, 335, 367, 368, 452, 484, 513], "M": [91, 110, 116, 119, 173, 183, 226, 240, 263, 336, 363, 372, 451, 481, 517]}, "dispersion_cm-1": {"(ζ, 0, 0)": {"ζ = 0": [0, 0, 0, 102, 102, 173, 204, 204, 239, 380, 380, 420, 443, 443, 471], "ζ = 1/8*": [33, 36, 65, 105, 118, 168, 207, 216, 241, 373, 378, 402, 445, 462, 473], "ζ = 1/4*": [65, 66, 111, 116, 148, 160, 215, 239, 245, 357, 370, 385, 449, 473, 491], "ζ = 3/8*": [84, 92, 117, 128, 165, 173, 223, 243, 257, 342, 365, 375, 451, 479, 510], "ζ = 1/2": [91, 110, 116, 119, 173, 183, 226, 240, 263, 336, 363, 372, 451, 481, 517]}, "(ζ, ζ, 0)": {"ζ = 0": [0, 0, 0, 102, 102, 173, 204, 204, 239, 380, 380, 420, 443, 443, 471], "ζ = 1/6*": [72, 80, 111, 131, 152, 158, 219, 243, 244, 360, 368, 373, 451, 485, 487], "ζ = 1/4*": [97, 109, 115, 149, 166, 168, 234, 236, 254, 355, 357, 366, 463, 492, 494], "ζ = 1/3*": [108, 108, 126, 163, 163, 166, 230, 248, 248, 351, 351, 374, 484, 484, 487], "ζ = 1/2": [91, 110, 116, 119, 173, 183, 226, 240, 263, 336, 363, 372, 451, 481, 517]}, "(0, 0, ζ)": {"ζ = 0": [0, 0, 0, 102, 102, 173, 204, 204, 239, 380, 380, 420, 443, 443, 471], "ζ = 1/8*": [19, 19, 31, 101, 101, 170, 204, 204, 246, 380, 380, 421, 443, 443, 471], "ζ = 1/4*": [38, 38, 59, 97, 97, 160, 204, 204, 263, 380, 380, 425, 442, 442, 471], "ζ = 3/8*": [52, 52, 82, 91, 91, 149, 203, 203, 279, 379, 379, 427, 442, 442, 471], "ζ = 1/2": [59, 59, 87, 87, 92, 143, 203, 203, 286, 379, 379, 429, 442, 442, 471]}}, "density_of_states": {"bin_width_cm-1": 40, "percent_of_modes": [0, 5, 17, 9, 10, 9, 11, 0, 7, 13, 1, 10, 10]}, "mean_frequency_cm-1": 265, "mean_frequency_by_element_cm-1": {"Yb": 130, "O": 411, "S": 241}, "debye_temperature_of_the_mean_frequency_K": 508, "widest_gap_cm-1": 50, "branch_groups": [{"branches": 6, "range_cm-1": [0, 193], "kinetic_energy_percent": {"Yb": 96}}, {"branches": 3, "range_cm-1": [203, 285], "kinetic_energy_percent": {"S": 92}}, {"branches": 3, "range_cm-1": [335, 429], "kinetic_energy_percent": {"O": 93}}, {"branches": 3, "range_cm-1": [442, 517], "kinetic_energy_percent": {"O": 98}}], "zero_point_energy_meV_per_atom": 49.2, "vibrational_free_energy_meV_per_atom": {"50 K": 49, "100 K": 47, "200 K": 34, "298 K": 12, "600 K": -94, "1000 K": -292}, "vibrational_entropy_J_per_K_mol_atoms": {"50 K": 2.0, "100 K": 7.2, "200 K": 17.2, "298 K": 25.1, "600 K": 41.1, "1000 K": 53.5}, "isochoric_heat_capacity_J_per_K_mol_atoms": {"50 K": 4.5, "100 K": 10.7, "200 K": 18.2, "298 K": 21.3, "600 K": 23.9, "1000 K": 24.6}, "isochoric_specific_heat_at_298_K_J_per_g_K": 0.259, "mean_on_site_force_constant_N_per_m": {"Yb": 204, "O": 165, "S": 114}, "rms_displacement_along_one_axis_at_298_K_Å": {"Yb": 0.064, "O": 0.074, "S": 0.074}, "rms_displacement_along_one_axis_at_0_K_Å": {"Yb": 0.03, "O": 0.053, "S": 0.048}, "rms_displacement_by_axis_at_298_K_Å": {"Yb": {"c": 0.068, "perpendicular to c": 0.063}, "O": {"c": 0.074, "perpendicular to c": 0.074}, "S": {"c": 0.071, "perpendicular to c": 0.075}}}, "ground_state": {"method": "r²SCAN", "program": "dft", "energy_above_hull_meV_per_atom": 0, "magnetic_order": "antiferromagnetic", "kind_of_order_is_decided_in_this_method": false}, "notes_on_the_results": {"notes": ["The zone's boundary is listed only where a wave doubles the cell. The softest mode there has 93% of its kinetic energy on Yb, and moves the atoms mostly perpendicular to c. Yb moves furthest.", "It's calculated as a metal, without LO–TO splitting, so if the real crystal has a gap, the top of each band of modes may be too low.", "The forces are those of its calculated antiferromagnetic order at 0 K.", "The remaining notes are on the crystal's structure and ground state.", "The magnetic order is undecided, since the lowest states are too close to rank with confidence."]}, "run_times": {"this_property": ["r²SCAN single point, 19 runs (spin-polarised): from 22 s (10 atoms, 768 k-points) to 15 min (20 atoms, 384 k-points) on 16 vCPUs (AMD EPYC), summing to 2.3 h.", "r²SCAN single point, 4 runs (spin-polarised): from 6.2 min to 35 min (both of those: 20 atoms, 384 k-points) on 32 vCPUs, summing to 78 min.", "r²SCAN single point, with its SCF unconverged, 5 runs (20 atoms, 384 k-points, spin-polarised): 10 to 25 min each on 16 vCPUs (AMD EPYC), summing to 73 min.", "phonopy, phonon spectrum and thermal properties from given force constants (5 atoms): 1 s on 4 vCPUs (AMD EPYC).", "phonopy, phonon density of states from given force constants (5 atoms): 1 s on 4 vCPUs (AMD EPYC).", "phonopy, phonon dispersion from given force constants (5 atoms): 1 s on 4 vCPUs (AMD EPYC).", "Together these used 98 vCPU-hours."]}}